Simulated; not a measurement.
{"what": "One He atom of 25 eV hits bare Si(100), with buckled dimers (p(2×2)), along the normal, as an ion from a plasma would", "aimed_at": "a point 0.1 Å from the highest Si atom", "series": "Other records change one of the energy, the projectile, the angle, the aim and the surface.", "method": "Born–Oppenheimer dynamics on r²SCAN forces from plane-wave PAW DFT in VASP, at a cutoff of 400 eV, with the PAW files Si_GW, H_GW and He_GW, the Γ point, Gaussian smearing of 0.08 eV and no dipole correction. Our script moved the atoms by velocity Verlet, with a varying time step. The slab was relaxed in r²SCAN, to forces of 0.04 eV/Å, and starts at rest, with no thermal or zero-point motion. The He arrives as a neutral atom with 25 eV far from the surface, and stands for an ion that has been neutralised on its way in. The atoms at the slab's back are on weak springs, with friction and a mass of at least 16 daltons, so that they take up the shock as a deep solid would. Atoms over 6.1 Å to the side of the first contact have a weaker friction, which takes up what would have spread sideways, unless the projectile has touched them or they're off their sites. Spin-polarised states are tried as atoms come loose. They're also tried every 70 steps while a bond is broken. From 143 fs on, up to 32 more trials come every four steps while a recoil of B, C, N, O, S, Se, Mo or W that has been torn from its bonds has no moment, or has come back with a high spin (when a lower one is tried), and up to 20 of them every ten steps while a bond is broken and there's no spin. A torn recoil counts as loose. If a trial's state is lower, and the atom or group that gains the moment is loose, that gets the difference back as motion, having been pulled back by too high a state. Otherwise the difference is lost. Whatever comes clear of the slab is taken out of the cell, and its energy is corrected for the rest of its way by calculating it and the slab apart. The run ends 60 fs after the last atom had 1 eV or was on its way out, or at a limit of time or steps. It goes on for up to 510 fs after the hardest collision while a halogen, or a projectile heavier than He, is driven in and most of the energy is potential, since it may then rebound. This one first stopped at 143 fs, and was continued in case a displaced atom had been slow only at its turning point. If a bond has changed, an atom other than H is over 2 Å from its place, or the slab has gained or lost an atom, it's then relaxed with its back held, which is a sudden quench.", "surface": "The slab was cut from the bulk crystal, with 7 atomic layers and an H-capped back. The lowest 2 layers and their H are held. The p(2×2) buckling stands in for the real face's closely related c(4×2). For this impact it was repeated sideways, to 2 times the area and thickened by 2.7 Å of its crystal. The cell is Si₁₄₄H₃₂, over 236 Å², and 11.9 Å thick. Here only 64 atoms count as its back, and the rest are free.", "known_errors": "This is one trajectory, and no yield or mean. The first collision changes smoothly with the aim and the energy, but what leaves and what damage stays can change wholly with a shift of a few tenths of an Å, as a real surface's vibrations would bring. The surface is undamaged, where one under a plasma is soon disordered. The electrons stay in their ground state, so an ion's neutralisation energy and any heating of the electrons are left out. The usual cells' sizes and frictions were tested with the learned potential NEP89 and a ZBL repulsion, on 780 impacts of Ar at 25 to 75 eV on 13 surfaces, against cells of about 800 to 1,500 atoms, which for the amorphous ones were wider but no deeper. The projectile's fate was the same in 97%, and the energy that it kept differed by a mean 0.4% of the impact's. Where either cell lost an atom off its top, both lost as many in about 70%. The counts of broken bonds differed by 28% of their mean. This sort of impact hasn't been checked against measurements.", "depths": "Depths count down from the host's top, which is the highest atom of its own elements in the slab at rest, outside any loose molecule, and are negative above that. Bonds are judged by distance.", "first_atoms_near_the_line_of_flight_in_r²SCAN": [{"atom": "Si", "depth_Å": 0.01, "off_the_line_by_Å": 0.1, "bonded_to": "3 Si", "its_shortest_bond_Å": 2.32}, {"atom": "Si", "depth_Å": 1.45, "off_the_line_by_Å": 1.82, "bonded_to": "4 Si", "its_shortest_bond_Å": 2.33}, {"atom": "Si", "depth_Å": 1.45, "off_the_line_by_Å": 1.99, "bonded_to": "4 Si", "its_shortest_bond_Å": 2.33}, {"atom": "Si", "depth_Å": 4.31, "off_the_line_by_Å": 1.22, "bonded_to": "4 Si", "its_shortest_bond_Å": 2.33}], "outcome_in_r²SCAN": "The He is reflected, and keeps 13.57 eV (54.3% of its energy). Nothing else leaves within 521 fs. Once relaxed, the slab's remaining atoms are within 1 Å of their places, and no bond between them is broken or new.", "the_trajectory_in_r²SCAN": {"fs": 521, "steps": 213, "the_projectile's_greatest_depth_Å": -0.72, "its_closest_approaches_Å": {"Si": 0.8}, "falls_to_a_lower_electronic_state": ["0.12 eV at 94 fs"], "what_came_clear": [{"what": "He", "through": "the top", "clear_after_fs": 17, "kinetic_energy_far_away_eV": 13.57, "degrees_from_the_normal": 21, "turned_by_degrees": 159, "cost_of_the_rest_of_its_way_when_taken_out_eV": -0.02}], "greatest_kinetic_energy_of_one_of_the_slab's_atoms_eV": {"Si": {"in_the_trajectory": 10.79, "from_a_head-on_collision_of_two_free_atoms": 10.92}}, "where_the_energy_is_at_the_end_eV": {"the_motion_of_all_that_left": 13.57, "the_motion_of_all_that_stayed": 2.99, "potential_energy": 4.06, "taken_up_by_friction": 4.6, "lost_in_changes_of_electronic_state": 0.12, "lost_by_the_total's_error": -0.35}, "some_steps": {"columns": ["fs", "the projectile's depth, Å", "its kinetic energy, eV", "its nearest atom, Å", "the slab's kinetic energy, eV", "the potential energy, eV"], "rows": [[0.4, -2.97, 24.91, "Si 2.98", 0.0, 0.09], [2.3, -2.32, 24.48, "Si 2.33", 0.0, 0.51], [4.2, -1.67, 22.72, "Si 1.69", 0.01, 2.26], [6.2, -1.03, 16.09, "Si 1.06", 0.18, 8.62], [7.6, -0.74, 1.81, "Si 0.80", 2.26, 21.12], [10.5, -1.09, 11.16, "Si 1.39", 10.43, 3.54], [13.2, -1.7, 13.14, "Si 2.27", 10.82, 1.23], [15.8, -2.31, 13.52, "Si 3.14", 10.31, 1.37], [58.5, null, null, null, 5.35, 6.26], [520.5, null, null, null, 2.99, 4.06]]}}, "afterwards": {"about": "The slab was relaxed in r²SCAN to forces of 0.06 eV/Å, which can leave a few tenths of an eV of strain. The lasting energy is that of this slab, and of each atom or group that was taken out, relaxed and at rest, over the untouched slab's and the free projectile's. The other methods' are single points on r²SCAN's structures. One k-point couples the damage to its periodic images, so each method's value includes +0.23 eV, by which a shifted 2×2 mesh changes r²SCAN's on the same structures.", "lasting_energy_eV (negative is downhill)": {"r²SCAN": 0.24, "r²SCAN+rVV10": 0.22, "PBEsol": 0.1, "RPBE": 0.38}, "methods_on_its_sign": "too near zero to tell"}, "starting_structure": {"about": "36 atoms at and beneath the first contact, relaxed in r²SCAN. All places are in Cartesian Å, with x and y from the aim, and z from the host's top. The line of flight crosses x = y = 0 at z = -0.01.", "cell": [[10.872, 10.872, 0.0], [-10.872, 10.872, 0.0], [0.0, 0.0, 25.9]], "r²SCAN_gap_on_these_k-points_eV": 0.43, "atoms": ["Si 4.44 0.87 0.00", "Si -1.00 -4.56 0.00", "Si -1.00 6.31 0.00", "Si -0.09 -0.03 -0.01", "Si -3.97 3.84 -0.70", "Si 1.47 -1.60 -0.71", "Si 2.88 2.43 -0.71", "Si -2.56 -3.00 -0.71", "Si 0.66 -3.66 -1.43", "Si -4.78 1.78 -1.43", "Si 6.10 1.78 -1.43", "Si 3.53 -0.79 -1.44", "Si -1.91 4.65 -1.43", "Si 0.82 1.62 -1.45", "Si -1.75 -0.95 -1.45", "Si 3.69 4.49 -1.45", "Si -4.62 -3.81 -1.45", "Si -0.55 3.14 -2.67", "Si -3.26 0.42 -2.67", "Si 4.89 -2.30 -2.68", "Si 2.17 -5.02 -2.67", "Si 2.18 0.41 -2.98", "Si -0.54 -2.30 -2.98", "Si 4.90 3.13 -2.98", "Si -3.26 -5.02 -2.98", "Si -1.93 1.80 -4.08", "Si 0.84 4.47 -4.08", "Si -4.60 -0.96 -4.08", "Si 3.51 -3.64 -4.08", "Si 0.79 -0.92 -4.31", "Si 3.55 1.75 -4.31", "Si -1.88 -3.68 -4.31", "Si -0.60 0.47 -5.55", "Si 2.19 -2.32 -5.55", "Si 2.16 3.15 -5.55", "Si -3.28 -2.28 -5.55"]}, "run_times": ["r²SCAN relaxation in VASP (176 atoms): 1,310 s on 32 vCPUs (Intel Xeon).", "single points of a free atom or molecule in VASP, in several spin states (r²SCAN) (1 atoms): 33 s on 16 vCPUs (AMD EPYC).", "a leg of a r²SCAN trajectory in VASP, 5 runs (177 atoms): 2,720 to 8,626 s each on 32 vCPUs (AMD EPYC, Intel Xeon).", "r²SCAN relaxation in VASP, after an impact, 2 runs (176 atoms): 1,686 to 1,869 s each on 32 vCPUs (AMD EPYC).", "single points in VASP (r²SCAN, r²SCAN+rVV10, PBEsol, RPBE), 3 runs (176 to 177 atoms): 286 to 434 s each on 32 vCPUs (AMD EPYC, Intel Xeon).", "single points of a free atom or molecule in VASP, in several spin states (r²SCAN, r²SCAN+rVV10, PBEsol, RPBE) (1 atoms): 79 s on 16 vCPUs (AMD EPYC).", "single point in VASP (r²SCAN), 2 runs (176 atoms): 540 to 597 s each on 32 vCPUs (Intel Xeon).", "r²SCAN single point in VASP, with Bader's charges by critic2 (176 atoms): 283 s on 32 vCPUs (AMD EPYC)."]}